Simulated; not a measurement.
{"formula": "Cu2SiS3", "space_group": "Cc", "property": "relaxed structure and formation energy", "method": {"name": "r²SCAN", "program": "dft", "known_error": "On compounds other than oxides and halides in our tests, it missed measured formation enthalpies by 0.06 eV per atom and volumes by 1.6% on average. Its competing phases and elements may have used any of our builds. Put on one zero, their energies agreed within 0.13 meV per atom in nine of ten, but about one magnetic run in fifty ended in another state."}, "notes": ["The hull is built from a list of measured and predicted phases of these elements, in the same method. Most of those were relaxed by a learned potential and then loosely by DFT, which in a few left the potential's cell as it was.", "In our tests the cohesive energies of 22 transition metals missed by 0.4 eV per atom on average, and a compound carries its elements' errors in proportion.", "A label such as Cu1 counts that element's sites, in the structure's order.", "A crystal with this formula and space group has been made, but this one began from another, predicted structure, and needn't have the same arrangement of atoms.", "The formation energy is relative to fcc Cu, diamond Si and orthorhombic S₈.", "The relaxed crystal is itself among the listed phases, one from the Materials Project.", "r²SCAN puts Cu's and Ag's filled d levels too high, so such a compound's gap is typically 0.6 to 1.1 eV too narrow, and can close."], "caution": "Some of these results are doubtful; see the notes after them.", "values": {"formation_energy_eV_per_atom": -0.551, "energy_above_hull_meV_per_atom": 6, "cohesive_energy_eV_per_atom": 4.1, "band_gap_eV": 1.61, "gap_is_direct": true, "least_direct_gap_eV": 1.61, "density_g_per_cm3": 3.99, "volume_Å3_per_atom": 17.42, "magnetic_order": "none", "dimensions_of_bonding": 3, "is_polar": true, "nearest_neighbours_Å": {"Si–S": 2.1, "Cu–S": 2.27}, "neighbours": {"Cu1": "4 S at 2.27 to 2.33 Å [CuS₄ tetrahedron, angles 105 to 115°]", "Cu2": "4 S at 2.27 to 2.31 Å [CuS₄ tetrahedron]", "Si": "4 S (2 at 2.10, 1 at 2.22 and 1 at 2.25 Å) [SiS₄ tetrahedron, angles 106 to 115°]", "S1": "1 Si at 2.10 Å and 3 Cu (2 at 2.28 and 1 at 2.29 Å)", "S2": "2 Si at 2.22 and 2.25 Å and 2 Cu at 2.31 and 2.33 Å", "S3": "1 Si at 2.10 Å and 3 Cu (2 at 2.27 and 1 at 2.30 Å)"}, "shortest_distances_of_other_pairs_Å": {"Cu–Si": 3.53, "Cu–Cu": 3.6, "Si–Si": 3.67}, "lowest_mixture_of_other_formulas": [{"formula": "Cu5Si2S7", "space_group": "C2", "share_of_atoms": 0.849, "formation_energy_eV_per_atom": -0.55, "structure_is_by_analogy": true}, {"formula": "SiS2", "space_group": "Ibam", "share_of_atoms": 0.114, "formation_energy_eV_per_atom": -0.759, "structure_is_from": "the Materials Project"}, {"formula": "Cu4Si", "space_group": "P2_13", "share_of_atoms": 0.038, "formation_energy_eV_per_atom": -0.081, "structure_is_from": "our own calculations"}], "energy_above_that_mixture_meV_per_atom": 6}, "measured": ["Measured: band gap 2.56 eV (powder).", "Measured: density 3.63 g/cm³ (low-temperature)."], "structure": {"cell": {"a": 6.308, "b": 11.103, "c": 6.289, "beta": 71.7}, "sites": [["Cu", "4a", -0.0003, 0.0874, -0.0027], ["Cu", "4a", 0, 0.2549, 0.5], ["Si", "4a", 0.0215, 0.4152, 0.9771], ["S", "4a", 0.3716, 0.4158, 0.8803], ["S", "4a", 0.3868, 0.0757, 0.8526], ["S", "4a", 0.3821, 0.2387, 0.3797]], "relaxed_in": "r²SCAN", "before_relaxation": {"source": "a calculated one from the Open Quantum Materials Database", "space_group": "Cc", "cell": {"a": 6.015, "b": 11.49, "c": 6.009, "beta": 92}, "sites": [["Cu", "4a", 0, 0.1211, 0], ["Cu", "4a", 0.1324, 0.2576, 0.3891], ["Si", "4a", 0.1297, 0.4218, 0.893], ["S", "4a", 0.4776, 0.4298, 0.8598], ["S", "4a", 0.4839, 0.0733, 0.7209], ["S", "4a", 0.4942, 0.2334, 0.2578]]}}, "notes_on_the_results": {"notes": ["DFT reaches this structure both by itself and after a learned potential has taken the relaxation's first steps. No distortion of lower symmetry was looked for, except any that an order of spins or orbitals brings, so the crystal may be unstable against one.", "The crystal's relaxation moved far from the starting structure.", "Through its 4 S, each Cu shares corners with 7 Cu (Cu–S–Cu 103 to 113°) and 5 Si. Through its 4 S, Si shares corners with 10 Cu and 2 Si (Si–S–Si 110°).", "The Cu₅Si₂S₇ in the mixture lies 8 meV per atom below a measured form, which is in space group Cc (COD 2107232).", "Another structure of this formula, one from the Materials Project in space group Cmc2_1, lies 2 meV per atom above the crystal, which counts as a tie, and has nearly the same volume.", "No moments survive from a start with parallel spins.", "The band gap is direct, at Γ."]}, "run_times": {"relaxation_and_ground_state": ["The learned potential PET-MAD, first guess at the structure, which DFT may not use (12 atoms): 15 s on 4 vCPUs (AMD EPYC).", "r²SCAN single point, 3 runs (12 atoms): from 19 s (45 k-points, spin-polarised) to 24 s (192 k-points) on 4 vCPUs (AMD EPYC), summing to 62 s.", "r²SCAN relaxation, 3 runs (12 atoms): from 10 s (30 k-points, 2 steps) to 29 s (32 k-points, 9 steps) on 4 vCPUs (AMD EPYC), summing to 56 s.", "r²SCAN single point with band energies (12 atoms, 45 k-points, bands at 118 k-points): 8 s on 16 vCPUs (AMD EPYC).", "r²SCAN single point with band energies (12 atoms, 45 k-points, bands at 22 k-points): 15 s on 4 vCPUs (AMD EPYC).", "Together these used 12 vCPU-minutes."]}}